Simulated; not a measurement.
{"formula": "MgCdZn2S4", "space_group": "I-42m", "property": "Seebeck coefficient against doping and temperature", "of": {"carriers": "electrons"}, "method": {"name": "Boltzmann equation at a constant relaxation time, on HSE06's bands with spin–orbit coupling, as our own script fitted them to its levels and r²SCAN's", "program": "The DFT code and BoltzTraP2 26.3.1"}, "notes": ["BoltzTraP2 interpolated the bands from 189 k-points that symmetry leaves distinct, and misses further points near the edges by about 1 meV.", "Each mass is that of one parabolic band with as many electrons and the same conductivity or Seebeck coefficient.", "The values without an axis are for grains of all orientations side by side.", "While one sign of carrier conducts, the coefficient depends on how the relaxation time changes with energy, and not on its length. The second set of values has scattering in proportion to the density of states, which in doped crystals missed measurements by more, nearly always falling short, and sometimes had the wrong sign.", "The highest power factor is sought among the dopings of 10¹⁷ to 10²¹ per cm³ that give the coefficient the carriers' own sign, and leave the Fermi level within 0.5 eV of the gap.", "Doping only moves the Fermi level in the static crystal's bands, which is crude at 10²¹ per cm³. Phonon drag and polarons are left out, and whether the crystal can be so doped or so heated isn't calculated.", "The remaining notes are on the crystal's structure and ground state.", "The gap in r²SCAN is typically 20 to 30% too narrow, by our tests."], "caution": "Some of these results are doubtful; see the notes after them.", "structure": {"cell": {"a": 5.55, "c": 11.262}, "sites": [["Mg", "2a", 0, 0, 0], ["Cd", "2b", 0, 0, 0.5], ["Zn", "4d", 0, 0.5, 0.25], ["S", "8i", 0.2425, 0.2425, 0.1347]], "relaxed_in": "r²SCAN", "starting_structure": "a calculated one from the Alexandria database"}, "values": {"net_doping_per_cm3": [1e+18, 1e+19, 1e+20, 1e+21], "seebeck_coefficient_microvolt_per_K": {"300 K": [-298, -124, -33, null], "600 K": [-388, -200, -64, null], "900 K": [-443, -250, -94, null]}, "seebeck_coefficient_with_scattering_by_density_of_states_microvolt_per_K": {"300 K": [-249, -87, -15, null], "600 K": [-337, -153, -32, null], "900 K": [-388, -198, -51, null]}, "seebeck_coefficient_by_axis_microvolt_per_K": {"a": {"300 K": [-298, -124, -33, null], "600 K": [-388, -200, -64, null], "900 K": [-443, -250, -93, null]}, "c": {"300 K": [-298, -124, -33, null], "600 K": [-388, -200, -64, null], "900 K": [-443, -250, -94, null]}}, "conductivity_over_relaxation_time_1e18_per_ohm_m_s": {"300 K": [0.13, 1.2, 10, null], "600 K": [0.12, 1.2, 10, null], "900 K": [0.11, 1.1, 9.9, null]}, "conductivity_over_relaxation_time_by_axis_1e18_per_ohm_m_s": {"a": {"300 K": [0.13, 1.2, 10, null], "600 K": [0.12, 1.2, 10, null], "900 K": [0.11, 1.1, 10, null]}, "c": {"300 K": [0.12, 1.2, 10, null], "600 K": [0.12, 1.2, 10, null], "900 K": [0.11, 1.1, 9.8, null]}}, "fermi_level_above_the_conduction_band_bottom_eV": {"300 K": [-0.02, 0.07, 0.32, null], "600 K": [-0.1, 0.04, 0.31, null], "900 K": [-0.21, -0.01, 0.3, null]}, "conductivity_mass_in_electron_masses": {"300 K": [0.22, 0.23, 0.27, null], "600 K": [0.24, 0.24, 0.28, null], "900 K": [0.25, 0.25, 0.28, null]}, "seebeck_mass_in_electron_masses": {"300 K": [0.22, 0.22, 0.23, null], "600 K": [0.22, 0.22, 0.24, null], "900 K": [0.23, 0.23, 0.24, null]}, "highest_power_factor_over_relaxation_time_1e10_W_per_m_K2_s": {"300 K": 1.9, "600 K": 5.2, "900 K": 9.3}, "doping_at_that_power_factor_per_cm3": {"300 K": 9e+18, "600 K": 3e+19, "900 K": 5e+19}, "seebeck_coefficient_at_that_power_factor_microvolt_per_K": {"300 K": -131, "600 K": -135, "900 K": -137}, "gap_of_these_bands_eV": 3.18}, "ground_state": {"method": "r²SCAN", "program": "dft", "energy_above_hull_meV_per_atom": 25, "magnetic_order": "none"}, "notes_on_the_results": {"notes": ["The bands are r²SCAN's, corrected by a fit to HSE06's own levels at 46 k-points. Near the edges the fit misses a point that is left out of it by about 2 meV, on average.", "The bands have a gap of 3.18 eV, against a gap of 2.59 eV in r²SCAN with spin–orbit coupling.", "Within 0.3 eV of their bottom, the conduction bands have minima at Γ (one valley).", "A null Seebeck coefficient at one doping is where the Fermi level would lie over 0.5 eV beyond the gap, which wasn't calculated."], "on_the_method": {"known_error": "In our only tests with gaps over 1 eV in r²SCAN, on three oxides and TiCoSb, whose gaps reach 2.2 eV, it fell short of all 14 measured coefficients, typically by a third."}}, "run_times": {"this_property": ["r²SCAN+SOC single point with band energies, 3 runs (8 atoms, 75 k-points): from 13 s (bands at 30 k-points) to 26 s (bands at 100 k-points) on 16 vCPUs (AMD EPYC), summing to 61 s.", "r²SCAN+SOC single point with band energies, 2 runs (8 atoms, 75 k-points): 17 s (bands at 6 k-points) and 22 s (bands at 8 k-points) on 4 vCPUs (AMD EPYC).", "Gaussian-process model of a hybrid's correction to the bands, 3 runs: 1 to 2 s each on 4 vCPUs (Intel Xeon), summing to 5 s.", "HSE06+SOC single point with band energies, 2 runs (8 atoms, 32 k-points, light settings): 2.5 min (bands at 17 k-points) and 2.6 min (bands at 21 k-points) on 16 vCPUs.", "BoltzTraP2, band interpolation and Boltzmann transport (8 atoms, 14 bands, 189 irreducible k-points): 6 s on 4 vCPUs (Intel Xeon).", "BoltzTraP2, band interpolation and search for valleys (8 atoms, 14 bands, 189 irreducible k-points): 3 s on 4 vCPUs (Intel Xeon).", "Together these used 1.7 vCPU-hours."]}}